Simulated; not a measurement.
{"material": "amorphous Al₀.₉Si₀.₁O₁.₁₃N₀.₂₈ on GaN", "family": "amorphous insulators on GaN and silicon carbide", "design": {"channel": "GaN", "host": "Al", "guest": "Si", "share": 0.1, "nitrogen": 0.2}, "what": "one periodic stack of amorphous Al₀.₉Si₀.₁O₁.₁₃N₀.₂₈ and GaN(0001), with two interfaces", "formula": "Al52Ga120H18N138O72Si6", "method": "Quenched from the melt with the learned potential PET-MAD, and partly relaxed in r²SCAN with the channel's inner planes held. The barriers use this stack's line-up, HSE06 edges for the channel, and dielectric-dependent PBE0 edges for the vibrating glass. The channel is two mirrored halves, whose backs are capped with hydrogen and face each other across a gap.", "check_against_measurements": {"summary": "Barriers for holes were compared with 18 photoemission values from three groups, mostly of simple oxides on GaN. A change of insulator within one group's values was 0.63 eV off, against 1.03 eV for predicting no change, but among the metal oxides alone it was hardly better than predicting no change. Barriers for electrons failed the same check (1.6 eV off, no better than no change), and oxynitrides, the interface's own dipole and the other properties are unchecked.", "properties": {"barrier for holes": {"bar": "missed, with an error in a change of 0.63 eV, where 0.5 was allowed and predicting no change gives 1.03", "least_change_taken_as_resolved": "0.65 eV"}}, "failed": {"barrier for electrons": "an error in a change of 1.63 eV, against a bar of 0.50 and 1.60 for predicting no change"}}, "known_limit": "Against 12 measured cases on GaN and SiC, ten of this method's conduction edges were within about 0.8 eV, as often high as low. MgO's was about 3 eV too low, and that of an oxide of Al and Ti 1.5 eV too high. So a change in the barrier for electrons between insulators was no better than predicting none.", "caveats": ["By our own rule, a cell is partly crystallised if its cations' strongest Bragg peak is over half a perfect crystal's. Glassy ones have 0.15 to 0.4 of it, and some lie between.", "The hybrid's gaps of these glasses can miss those of real films by about 2 eV either way. Silica's is 9.9 eV against a measured 8.9 (Afanas'ev and Stesmans, 2000), and MgO's barriers on GaN are 2.3 eV for holes and 0.1 for electrons, against a measured 1.2 and 2.8 (Supardan and colleagues, 2019)."], "against_photoemission": "This very pair wasn't compared. In the check's Al₂O₃ on GaN, the insulator's conduction edge over the channel's valence edge is 0.13 eV above the median of 3 series of measurements (whose values span 0.8 eV), and the barrier for holes is within 0.1 eV of the median of 2 series of measurements (whose values span 0.8 eV). Nitrogen moves the valence edge, and this design may miss by another amount.", "quench_ps": 13.8, "partly_crystallised": false, "strongest_bragg_peak_of_the_cations": 0.364, "barriers_ev": {"electrons": 2.122, "holes": 0.805}, "r2scan_gap_at_one_k_point_ev": 0.905, "largest_force_left_ev_angstrom": 0.115, "structure_from_learned_potential": {"lattice_angstrom": [[9.567, 5.524, 0.0], [-9.567, 5.524, 0.0], [0.0, 0.0, 47.932]], "sites_fractional": [["Ga", 0.9988, 0.507, 0.5864], ["Ga", 0.1759, 0.8441, 0.585], ["Ga", 0.0089, 0.0041, 0.5854], ["Ga", 0.1742, 0.3391, 0.5883], ["Ga", 0.3284, 0.6649, 0.5879], ["Ga", 0.3438, 0.1688, 0.5853], ["Ga", 0.5022, 0.5004, 0.582], ["Ga", 0.6673, 0.8306, 0.5857], ["Ga", 0.5077, 0.0013, 0.5834], ["Ga", 0.6728, 0.3386, 0.5863], ["Ga", 0.8379, 0.6664, 0.5849], ["Ga", 0.8371, 0.169, 0.5861], ["N", 0.1709, 0.6715, 0.5719], ["N", 0.3442, 0.0065, 0.5703], ["N", 0.1749, 0.1733, 0.5724], ["N", 0.3348, 0.5036, 0.5729], ["N", 0.4988, 0.8279, 0.5733], ["N", 0.5048, 0.3363, 0.5711], ["N", 0.6707, 0.6679, 0.5717], ["N", 0.8361, 0.9994, 0.5734], ["N", 0.6749, 0.1716, 0.5713], ["N", 0.8324, 0.5018, 0.5704], ["N", 0.0014, 0.8352, 0.5724], ["N", 0.0058, 0.3378, 0.5743], ["Ga", 0.1672, 0.6671, 0.5317], ["Ga", 0.3345, 0.0009, 0.5305], ["Ga", 0.1684, 0.1683, 0.5317], ["Ga", 0.3322, 0.5005, 0.5315], ["Ga", 0.4989, 0.8316, 0.5316], ["Ga", 0.5008, 0.3327, 0.5308], ["Ga", 0.6679, 0.6672, 0.5308], ["Ga", 0.8338, 0.0001, 0.5317], ["Ga", 0.6683, 0.1682, 0.5311], ["Ga", 0.833, 0.4998, 0.5308], ["Ga", 0.0001, 0.8333, 0.5313], ["Ga", 0.001, 0.3343, 0.5323], ["N", 0.0, 0.5, 0.5178], ["N", 0.1667, 0.8333, 0.5178], ["N", 0.0, 0.0, 0.5178], ["N", 0.1667, 0.3333, 0.5178], ["N", 0.3333, 0.6667, 0.5178], ["N", 0.3333, 0.1667, 0.5178], ["N", 0.5, 0.5, 0.5178], ["N", 0.6667, 0.8333, 0.5178], ["N", 0.5, 0.0, 0.5178], ["N", 0.6667, 0.3333, 0.5178], ["N", 0.8333, 0.6667, 0.5178], ["N", 0.8333, 0.1667, 0.5178], ["Ga", 0.0, 0.5, 0.477], ["Ga", 0.1667, 0.8333, 0.477], ["Ga", 0.0, 0.0, 0.477], ["Ga", 0.1667, 0.3333, 0.477], ["Ga", 0.3333, 0.6667, 0.477], ["Ga", 0.3333, 0.1667, 0.477], ["Ga", 0.5, 0.5, 0.477], ["Ga", 0.6667, 0.8333, 0.477], ["Ga", 0.5, 0.0, 0.477], ["Ga", 0.6667, 0.3333, 0.477], ["Ga", 0.8333, 0.6667, 0.477], ["Ga", 0.8333, 0.1667, 0.477], ["N", 0.1667, 0.6667, 0.4636], ["N", 0.3333, 1.0, 0.4636], ["N", 0.1667, 0.1667, 0.4636], ["N", 0.3333, 0.5, 0.4636], ["N", 0.5, 0.8333, 0.4636], ["N", 0.5, 0.3333, 0.4636], ["N", 0.6667, 0.6667, 0.4636], ["N", 0.8333, 1.0, 0.4636], ["N", 0.6667, 0.1667, 0.4636], ["N", 0.8333, 0.5, 0.4636], ["N", 0.0, 0.8333, 0.4636], ["N", 1.0, 0.3333, 0.4636], ["Ga", 0.1667, 0.6667, 0.4228], ["Ga", 0.3333, 1.0, 0.4228], ["Ga", 0.1667, 0.1667, 0.4228], ["Ga", 0.3333, 0.5, 0.4228], ["Ga", 0.5, 0.8333, 0.4228], ["Ga", 0.5, 0.3333, 0.4228], ["Ga", 0.6667, 0.6667, 0.4228], ["Ga", 0.8333, 1.0, 0.4228], ["Ga", 0.6667, 0.1667, 0.4228], ["Ga", 0.8333, 0.5, 0.4228], ["Ga", 0.0, 0.8333, 0.4228], ["Ga", 1.0, 0.3333, 0.4228], ["N", 0.0, 0.5, 0.4095], ["N", 0.1667, 0.8333, 0.4095], ["N", 0.0, 0.0, 0.4095], ["N", 0.1667, 0.3333, 0.4095], ["N", 0.3333, 0.6667, 0.4095], ["N", 0.3333, 0.1667, 0.4095], ["N", 0.5, 0.5, 0.4095], ["N", 0.6667, 0.8333, 0.4095], ["N", 0.5, 0.0, 0.4095], ["N", 0.6667, 0.3333, 0.4095], ["N", 0.8333, 0.6667, 0.4095], ["N", 0.8333, 0.1667, 0.4095], ["Ga", 0.0, 0.5, 0.3686], ["Ga", 0.1667, 0.8333, 0.3686], ["Ga", 0.0, 0.0, 0.3686], ["Ga", 0.1667, 0.3333, 0.3686], ["Ga", 0.3333, 0.6667, 0.3686], ["Ga", 0.3333, 0.1667, 0.3686], ["Ga", 0.5, 0.5, 0.3686], ["Ga", 0.6667, 0.8333, 0.3686], ["Ga", 0.5, 0.0, 0.3686], ["Ga", 0.6667, 0.3333, 0.3686], ["Ga", 0.8333, 0.6667, 0.3686], ["Ga", 0.8333, 0.1667, 0.3686], ["N", 0.1667, 0.6667, 0.3553], ["N", 0.3333, 1.0, 0.3553], ["N", 0.1667, 0.1667, 0.3553], ["N", 0.3333, 0.5, 0.3553], ["N", 0.5, 0.8333, 0.3553], ["N", 0.5, 0.3333, 0.3553], ["N", 0.6667, 0.6667, 0.3553], ["N", 0.8333, 1.0, 0.3553], ["N", 0.6667, 0.1667, 0.3553], ["N", 0.8333, 0.5, 0.3553], ["N", 0.0, 0.8333, 0.3553], ["N", 1.0, 0.3333, 0.3553], ["H", 0.3333, 1.0, 0.334], ["H", 0.1667, 0.1667, 0.334], ["H", 0.3333, 0.5, 0.334], ["H", 0.5, 0.8333, 0.334], ["H", 0.6667, 0.6667, 0.334], ["H", 0.6667, 0.1667, 0.334], ["H", 0.8333, 0.5, 0.334], ["H", 0.0, 0.8333, 0.334], ["H", 1.0, 0.3333, 0.334], ["Ga", 0.0068, 0.5005, 0.0002], ["Ga", 0.1719, 0.8327, 0.001], ["Ga", 0.0108, 0.0055, 0.0017], ["Ga", 0.1715, 0.334, 0.9997], ["Ga", 0.3375, 0.67, 0.0008], ["Ga", 0.3413, 0.1712, 0.0005], ["Ga", 0.5065, 0.5026, 0.001], ["Ga", 0.6675, 0.8343, 0.0009], ["Ga", 0.5097, 0.0025, 0.9966], ["Ga", 0.6691, 0.3319, 0.0006], ["Ga", 0.8382, 0.671, 0.0022], ["Ga", 0.8382, 0.172, 1.0], ["N", 0.1695, 0.6666, 0.0141], ["N", 0.3399, 0.0014, 0.0114], ["N", 0.1756, 0.1699, 0.0147], ["N", 0.3393, 0.5033, 0.0126], ["N", 0.5031, 0.8355, 0.0139], ["N", 0.5057, 0.3362, 0.014], ["N", 0.6712, 0.6696, 0.0144], ["N", 0.8388, 0.0026, 0.0115], ["N", 0.6709, 0.1679, 0.0138], ["N", 0.838, 0.5016, 0.0118], ["N", 0.0064, 0.8356, 0.0142], ["N", 0.0045, 0.3355, 0.0141], ["Ga", 0.1669, 0.6663, 0.0546], ["Ga", 0.3352, 0.0006, 0.0534], ["Ga", 0.1684, 0.1677, 0.0547], ["Ga", 0.3338, 0.5003, 0.0539], ["Ga", 0.5002, 0.8342, 0.0542], ["Ga", 0.5006, 0.3335, 0.0546], ["Ga", 0.6667, 0.667, 0.0548], ["Ga", 0.8339, 0.0007, 0.0538], ["Ga", 0.6667, 0.1661, 0.054], ["Ga", 0.834, 0.4995, 0.054], ["Ga", 0.0013, 0.8339, 0.0548], ["Ga", 0.0005, 0.3334, 0.0543], ["N", 0.0, 0.5, 0.0675], ["N", 0.1667, 0.8333, 0.0675], ["N", 0.0, 0.0, 0.0675], ["N", 0.1667, 0.3333, 0.0675], ["N", 0.3333, 0.6667, 0.0675], ["N", 0.3333, 0.1667, 0.0675], ["N", 0.5, 0.5, 0.0675], ["N", 0.6667, 0.8333, 0.0675], ["N", 0.5, 0.0, 0.0675], ["N", 0.6667, 0.3333, 0.0675], ["N", 0.8333, 0.6667, 0.0675], ["N", 0.8333, 0.1667, 0.0675], ["Ga", 0.0, 0.5, 0.1084], ["Ga", 0.1667, 0.8333, 0.1084], ["Ga", 0.0, 0.0, 0.1084], ["Ga", 0.1667, 0.3333, 0.1084], ["Ga", 0.3333, 0.6667, 0.1084], ["Ga", 0.3333, 0.1667, 0.1084], ["Ga", 0.5, 0.5, 0.1084], ["Ga", 0.6667, 0.8333, 0.1084], ["Ga", 0.5, 0.0, 0.1084], ["Ga", 0.6667, 0.3333, 0.1084], ["Ga", 0.8333, 0.6667, 0.1084], ["Ga", 0.8333, 0.1667, 0.1084], ["N", 0.1667, 0.6667, 0.1217], ["N", 0.3333, 1.0, 0.1217], ["N", 0.1667, 0.1667, 0.1217], ["N", 0.3333, 0.5, 0.1217], ["N", 0.5, 0.8333, 0.1217], ["N", 0.5, 0.3333, 0.1217], ["N", 0.6667, 0.6667, 0.1217], ["N", 0.8333, 1.0, 0.1217], ["N", 0.6667, 0.1667, 0.1217], ["N", 0.8333, 0.5, 0.1217], ["N", 0.0, 0.8333, 0.1217], ["N", 1.0, 0.3333, 0.1217], ["Ga", 0.1667, 0.6667, 0.1626], ["Ga", 0.3333, 1.0, 0.1626], ["Ga", 0.1667, 0.1667, 0.1626], ["Ga", 0.3333, 0.5, 0.1626], ["Ga", 0.5, 0.8333, 0.1626], ["Ga", 0.5, 0.3333, 0.1626], ["Ga", 0.6667, 0.6667, 0.1626], ["Ga", 0.8333, 1.0, 0.1626], ["Ga", 0.6667, 0.1667, 0.1626], ["Ga", 0.8333, 0.5, 0.1626], ["Ga", 0.0, 0.8333, 0.1626], ["Ga", 1.0, 0.3333, 0.1626], ["N", 0.0, 0.5, 0.1759], ["N", 0.1667, 0.8333, 0.1759], ["N", 0.0, 0.0, 0.1759], ["N", 0.1667, 0.3333, 0.1759], ["N", 0.3333, 0.6667, 0.1759], ["N", 0.3333, 0.1667, 0.1759], ["N", 0.5, 0.5, 0.1759], ["N", 0.6667, 0.8333, 0.1759], ["N", 0.5, 0.0, 0.1759], ["N", 0.6667, 0.3333, 0.1759], ["N", 0.8333, 0.6667, 0.1759], ["N", 0.8333, 0.1667, 0.1759], ["Ga", 0.0, 0.5, 0.2167], ["Ga", 0.1667, 0.8333, 0.2167], ["Ga", 0.0, 0.0, 0.2167], ["Ga", 0.1667, 0.3333, 0.2167], ["Ga", 0.3333, 0.6667, 0.2167], ["Ga", 0.3333, 0.1667, 0.2167], ["Ga", 0.5, 0.5, 0.2167], ["Ga", 0.6667, 0.8333, 0.2167], ["Ga", 0.5, 0.0, 0.2167], ["Ga", 0.6667, 0.3333, 0.2167], ["Ga", 0.8333, 0.6667, 0.2167], ["Ga", 0.8333, 0.1667, 0.2167], ["N", 0.1667, 0.6667, 0.2301], ["N", 0.3333, 1.0, 0.2301], ["N", 0.1667, 0.1667, 0.2301], ["N", 0.3333, 0.5, 0.2301], ["N", 0.5, 0.8333, 0.2301], ["N", 0.5, 0.3333, 0.2301], ["N", 0.6667, 0.6667, 0.2301], ["N", 0.8333, 1.0, 0.2301], ["N", 0.6667, 0.1667, 0.2301], ["N", 0.8333, 0.5, 0.2301], ["N", 0.0, 0.8333, 0.2301], ["N", 1.0, 0.3333, 0.2301], ["H", 0.3333, 1.0, 0.2514], ["H", 0.1667, 0.1667, 0.2514], ["H", 0.3333, 0.5, 0.2514], ["H", 0.5, 0.8333, 0.2514], ["H", 0.6667, 0.6667, 0.2514], ["H", 0.6667, 0.1667, 0.2514], ["H", 0.8333, 0.5, 0.2514], ["H", 0.0, 0.8333, 0.2514], ["H", 1.0, 0.3333, 0.2514], ["Si", 0.8753, 0.995, 0.6864], ["O", 0.7384, 0.1366, 0.7734], ["N", 0.5026, 0.4599, 0.726], ["Si", 0.4901, 0.5719, 0.8344], ["O", 0.844, 0.7154, 0.9636], ["O", 0.4871, 0.157, 0.7081], ["N", 0.3675, 0.1763, 0.6257], ["Al", 0.2111, 0.4908, 0.6529], ["O", 0.8858, 0.8603, 0.6733], ["N", 0.6097, 0.5995, 0.7732], ["Al", 0.6841, 0.5595, 0.7432], ["O", 0.8554, 0.1425, 0.6257], ["O", 0.0445, 0.5031, 0.9608], ["O", 0.7726, 0.7134, 0.7215], ["Al", 0.8549, 0.8655, 0.7448], ["Al", 0.1334, 0.2698, 0.7595], ["Al", 0.5456, 0.2985, 0.8338], ["N", 0.9223, 0.9506, 0.8761], ["Al", 0.9176, 0.7297, 0.8297], ["Si", 0.016, 0.5631, 0.6849], ["Al", 0.3069, 0.7265, 0.7739], ["O", 0.2789, 0.041, 0.7808], ["N", 0.1469, 0.3035, 0.962], ["O", 0.0014, 0.1376, 0.6733], ["Al", 0.5045, 0.8309, 0.9466], ["Al", 0.6931, 0.1582, 0.8397], ["O", 0.4941, 0.5037, 0.6237], ["Al", 0.4611, 0.4989, 0.6921], ["Al", 0.5378, 0.1722, 0.6359], ["Al", 0.0207, 0.6121, 0.8827], ["O", 0.8536, 0.5693, 0.7477], ["Si", 0.671, 0.7386, 0.7945], ["O", 0.6081, 0.0288, 0.7281], ["O", 0.878, 0.4771, 0.9011], ["O", 0.1095, 0.2358, 0.8635], ["O", 0.6442, 0.7871, 0.6245], ["N", 0.0409, 0.4974, 0.8568], ["O", 0.6967, 0.6777, 0.9121], ["Al", 0.0998, 0.01, 0.7088], ["Al", 0.2225, 0.8735, 0.6881], ["O", 0.7755, 0.6385, 0.626], ["O", 0.4783, 0.7661, 0.9135], ["Al", 0.2144, 0.5272, 0.7192], ["O", 0.0532, 0.4544, 0.6699], ["N", 0.6754, 0.3415, 0.6256], ["O", 0.3438, 0.7002, 0.8589], ["O", 0.9608, 0.3975, 0.7703], ["Al", 0.1745, 0.3146, 0.8955], ["N", 0.5502, 0.0036, 0.9589], ["O", 0.5756, 0.1828, 0.8142], ["Al", 0.0288, 0.7157, 0.7414], ["O", 0.1727, 0.1647, 0.9126], ["N", 0.1934, 0.338, 0.6307], ["Al", 0.2105, 0.5623, 0.8376], ["O", 0.1315, 0.788, 0.9618], ["O", 0.8049, 0.7768, 0.8138], ["Al", 0.6807, 0.6736, 0.9486], ["O", 0.0953, 0.8445, 0.7148], ["O", 0.0893, 0.8757, 0.8207], ["O", 0.5576, 0.0288, 0.6207], ["N", 0.9858, 0.5601, 0.6222], ["O", 0.7264, 0.9793, 0.6761], ["O", 0.2495, 0.1507, 0.7277], ["Al", 0.5287, 0.0229, 0.6956], ["O", 0.3589, 0.9348, 0.8226], ["N", 0.5352, 0.7158, 0.8152], ["N", 0.0625, 0.5729, 0.7194], ["O", 0.9236, 0.6964, 0.868], ["O", 0.7185, 0.2329, 0.9113], ["Al", 0.433, 0.5075, 0.7574], ["O", 0.0543, 0.0388, 0.6238], ["Al", 0.3601, 0.1932, 0.6962], ["Al", 0.1724, 0.6655, 0.946], ["Al", 0.3342, 0.6593, 0.8944], ["O", 0.4669, 0.9026, 0.7764], ["O", 0.6087, 0.9782, 0.8384], ["Al", 0.5168, 0.3438, 0.946], ["O", 0.8878, 0.5735, 0.8162], ["O", 0.273, 0.6689, 0.8081], ["O", 0.0281, 0.3264, 0.9113], ["Al", 0.1515, 0.7015, 0.6335], ["Al", 0.9356, 0.1044, 0.8634], ["N", 0.2196, 0.0358, 0.6775], ["Al", 0.8786, 0.4378, 0.8346], ["Al", 0.6787, 0.1749, 0.9459], ["N", 0.5478, 0.3871, 0.9094], ["O", 0.3529, 0.212, 0.9613], ["O", 0.3361, 0.6132, 0.7498], ["O", 0.5594, 0.6022, 0.8647], ["Al", 0.5222, 0.5301, 0.8974], ["O", 0.8627, 0.5636, 0.6765], ["O", 0.3738, 0.8724, 0.6933], ["O", 0.0639, 0.0042, 0.9639], ["O", 0.8454, 0.2191, 0.9617], ["Al", 0.6135, 0.1953, 0.7354], ["Al", 0.1979, 0.0183, 0.6385], ["Al", 0.6952, 0.0533, 0.6458], ["O", 0.3106, 0.4639, 0.8328], ["O", 0.7667, 0.3222, 0.7228], ["Al", 0.6872, 0.3647, 0.8945], ["Al", 0.4513, 0.8275, 0.8297], ["Al", 0.6365, 0.9701, 0.7603], ["O", 0.3184, 0.5356, 0.6863], ["O", 0.1651, 0.7593, 0.7669], ["Al", 0.3248, 0.3226, 0.8153], ["N", 0.6983, 0.3318, 0.8565], ["O", 0.3335, 0.7057, 0.9623], ["Al", 0.802, 0.6928, 0.686], ["Al", 0.0166, 0.3361, 0.9483], ["O", 0.5127, 0.4379, 0.8235], ["O", 0.6241, 0.617, 0.6703], ["O", 0.6384, 0.3019, 0.9619], ["O", 0.3297, 0.486, 0.899], ["Al", 0.0976, 0.0041, 0.8912], ["Al", 0.4478, 0.0507, 0.7922], ["Si", 0.6357, 0.6461, 0.6356], ["O", 0.5107, 0.1954, 0.7632], ["O", 0.7251, 0.873, 0.7686], ["N", 0.2034, 0.8738, 0.6231], ["O", 0.0041, 0.846, 0.9147], ["Al", 0.1837, 0.1741, 0.9493], ["O", 0.219, 0.9813, 0.8737], ["O", 0.985, 0.8427, 0.7624], ["O", 0.6085, 0.1263, 0.6658], ["O", 0.8307, 0.1782, 0.8669], ["O", 0.1277, 0.7127, 0.6702], ["O", 0.3445, 0.187, 0.8317], ["N", 0.9363, 0.0059, 0.7202], ["O", 0.1481, 0.3585, 0.7302], ["Al", 0.3499, 0.1944, 0.7591], ["O", 0.0015, 0.1959, 0.7842], ["Al", 0.8195, 0.5026, 0.6376], ["Al", 0.1261, 0.88, 0.7849], ["Al", 0.0242, 0.1708, 0.6385], ["Si", 0.8879, 0.2496, 0.7858], ["Al", 0.0111, 0.8371, 0.9501], ["Al", 0.8524, 0.7783, 0.8906], ["Al", 0.8903, 0.3212, 0.8906], ["Al", 0.3612, 0.3314, 0.6374], ["O", 0.2729, 0.635, 0.6281], ["O", 0.6306, 0.7897, 0.9626], ["O", 0.8539, 0.2776, 0.8179], ["N", 0.3061, 0.3231, 0.7766], ["O", 0.1743, 0.6583, 0.9085], ["O", 0.5534, 0.5073, 0.9625], ["Al", 0.9057, 0.4431, 0.7405], ["O", 0.3985, 0.3383, 0.6736], ["Al", 0.2539, 0.9939, 0.8389]]}, "structure_after_r2scan": {"lattice_angstrom": [[9.567, 5.524, 0.0], [-9.567, 5.524, 0.0], [0.0, 0.0, 47.932]], "sites_fractional": [["Ga", 0.9916, 0.5041, 0.5854], ["Ga", 0.1746, 0.8431, 0.5851], ["Ga", 0.0035, 0.999, 0.5851], ["Ga", 0.168, 0.3345, 0.5883], ["Ga", 0.3219, 0.6601, 0.5878], ["Ga", 0.3384, 0.1657, 0.5854], ["Ga", 0.5004, 0.4976, 0.5826], ["Ga", 0.6624, 0.8235, 0.5861], ["Ga", 0.5035, 0.9969, 0.5832], ["Ga", 0.6679, 0.3324, 0.5858], ["Ga", 0.8467, 0.6585, 0.5878], ["Ga", 0.8308, 0.1636, 0.5861], ["N", 0.1666, 0.6684, 0.5717], ["N", 0.3417, 0.0049, 0.5703], ["N", 0.1697, 0.1696, 0.5724], ["N", 0.3313, 0.4999, 0.5732], ["N", 0.4948, 0.8232, 0.5732], ["N", 0.4998, 0.3326, 0.5713], ["N", 0.6725, 0.6632, 0.5728], ["N", 0.831, 0.9945, 0.5734], ["N", 0.6704, 0.1661, 0.571], ["N", 0.8251, 0.4933, 0.5692], ["N", 0.9997, 0.8323, 0.5724], ["N", 0.0004, 0.3345, 0.5746], ["Ga", 0.167, 0.6672, 0.5315], ["Ga", 0.3343, 0.0009, 0.5306], ["Ga", 0.1678, 0.1679, 0.5317], ["Ga", 0.332, 0.5001, 0.5317], ["Ga", 0.4985, 0.8311, 0.5317], ["Ga", 0.5004, 0.3326, 0.531], ["Ga", 0.6688, 0.6665, 0.5318], ["Ga", 0.8329, 0.9992, 0.5319], ["Ga", 0.6679, 0.1678, 0.531], ["Ga", 0.8319, 0.4996, 0.5302], ["Ga", 0.9991, 0.8321, 0.5316], ["Ga", 0.0002, 0.3339, 0.5324], ["N", 0.0, 0.5, 0.5178], ["N", 0.1667, 0.8333, 0.5178], ["N", 0.0, 0.0, 0.5178], ["N", 0.1667, 0.3333, 0.5178], ["N", 0.3333, 0.6667, 0.5178], ["N", 0.3333, 0.1667, 0.5178], ["N", 0.5, 0.5, 0.5178], ["N", 0.6667, 0.8333, 0.5178], ["N", 0.5, 0.0, 0.5178], ["N", 0.6667, 0.3333, 0.5178], ["N", 0.8333, 0.6667, 0.5178], ["N", 0.8333, 0.1667, 0.5178], ["Ga", 0.0, 0.5, 0.477], ["Ga", 0.1667, 0.8333, 0.477], ["Ga", 0.0, 0.0, 0.477], ["Ga", 0.1667, 0.3333, 0.477], ["Ga", 0.3333, 0.6667, 0.477], ["Ga", 0.3333, 0.1667, 0.477], ["Ga", 0.5, 0.5, 0.477], ["Ga", 0.6667, 0.8333, 0.477], ["Ga", 0.5, 0.0, 0.477], ["Ga", 0.6667, 0.3333, 0.477], ["Ga", 0.8333, 0.6667, 0.477], ["Ga", 0.8333, 0.1667, 0.477], ["N", 0.1667, 0.6667, 0.4636], ["N", 0.3333, 1.0, 0.4636], ["N", 0.1667, 0.1667, 0.4636], ["N", 0.3333, 0.5, 0.4636], ["N", 0.5, 0.8333, 0.4636], ["N", 0.5, 0.3333, 0.4636], ["N", 0.6667, 0.6667, 0.4636], ["N", 0.8333, 1.0, 0.4636], ["N", 0.6667, 0.1667, 0.4636], ["N", 0.8333, 0.5, 0.4636], ["N", 0.0, 0.8333, 0.4636], ["N", 1.0, 0.3333, 0.4636], ["Ga", 0.1667, 0.6667, 0.4228], ["Ga", 0.3333, 1.0, 0.4228], ["Ga", 0.1667, 0.1667, 0.4228], ["Ga", 0.3333, 0.5, 0.4228], ["Ga", 0.5, 0.8333, 0.4228], ["Ga", 0.5, 0.3333, 0.4228], ["Ga", 0.6667, 0.6667, 0.4228], ["Ga", 0.8333, 1.0, 0.4228], ["Ga", 0.6667, 0.1667, 0.4228], ["Ga", 0.8333, 0.5, 0.4228], ["Ga", 0.0, 0.8333, 0.4228], ["Ga", 1.0, 0.3333, 0.4228], ["N", 0.0, 0.5, 0.4095], ["N", 0.1667, 0.8333, 0.4095], ["N", 0.0, 0.0, 0.4095], ["N", 0.1667, 0.3333, 0.4095], ["N", 0.3333, 0.6667, 0.4095], ["N", 0.3333, 0.1667, 0.4095], ["N", 0.5, 0.5, 0.4095], ["N", 0.6667, 0.8333, 0.4095], ["N", 0.5, 0.0, 0.4095], ["N", 0.6667, 0.3333, 0.4095], ["N", 0.8333, 0.6667, 0.4095], ["N", 0.8333, 0.1667, 0.4095], ["Ga", 0.0, 0.5, 0.3686], ["Ga", 0.1667, 0.8333, 0.3686], ["Ga", 0.0, 0.0, 0.3686], ["Ga", 0.1667, 0.3333, 0.3686], ["Ga", 0.3333, 0.6667, 0.3686], ["Ga", 0.3333, 0.1667, 0.3686], ["Ga", 0.5, 0.5, 0.3686], ["Ga", 0.6667, 0.8333, 0.3686], ["Ga", 0.5, 0.0, 0.3686], ["Ga", 0.6667, 0.3333, 0.3686], ["Ga", 0.8333, 0.6667, 0.3686], ["Ga", 0.8333, 0.1667, 0.3686], ["N", 0.1667, 0.6667, 0.3553], ["N", 0.3333, 1.0, 0.3553], ["N", 0.1667, 0.1667, 0.3553], ["N", 0.3333, 0.5, 0.3553], ["N", 0.5, 0.8333, 0.3553], ["N", 0.5, 0.3333, 0.3553], ["N", 0.6667, 0.6667, 0.3553], ["N", 0.8333, 1.0, 0.3553], ["N", 0.6667, 0.1667, 0.3553], ["N", 0.8333, 0.5, 0.3553], ["N", 0.0, 0.8333, 0.3553], ["N", 1.0, 0.3333, 0.3553], ["H", 0.3333, 1.0, 0.334], ["H", 0.1667, 0.1667, 0.334], ["H", 0.3333, 0.5, 0.334], ["H", 0.5, 0.8333, 0.334], ["H", 0.6667, 0.6667, 0.334], ["H", 0.6667, 0.1667, 0.334], ["H", 0.8333, 0.5, 0.334], ["H", 0.0, 0.8333, 0.334], ["H", 1.0, 0.3333, 0.334], ["Ga", 0.002, 0.4999, 0.0001], ["Ga", 0.1665, 0.8319, 0.0006], ["Ga", 0.0059, 0.0048, 0.0015], ["Ga", 0.1654, 0.333, 0.9991], ["Ga", 0.3324, 0.6698, 0.0005], ["Ga", 0.3356, 0.1704, 0.0002], ["Ga", 0.5014, 0.5016, 0.001], ["Ga", 0.6619, 0.8331, 0.0003], ["Ga", 0.505, 0.0018, 0.9963], ["Ga", 0.6637, 0.3308, 0.0001], ["Ga", 0.8326, 0.6702, 0.0019], ["Ga", 0.8331, 0.1719, 0.9996], ["N", 0.1651, 0.6665, 0.0141], ["N", 0.3349, 0.0009, 0.0113], ["N", 0.1705, 0.1692, 0.0145], ["N", 0.3342, 0.5026, 0.0124], ["N", 0.4986, 0.8348, 0.0138], ["N", 0.5008, 0.3352, 0.014], ["N", 0.6665, 0.6691, 0.0143], ["N", 0.8338, 0.0019, 0.0113], ["N", 0.6664, 0.1676, 0.0137], ["N", 0.8332, 0.501, 0.0117], ["N", 0.0015, 0.8348, 0.0141], ["N", 0.9996, 0.335, 0.0141], ["Ga", 0.1665, 0.6664, 0.0545], ["Ga", 0.3346, 0.0005, 0.0532], ["Ga", 0.1678, 0.1677, 0.0545], ["Ga", 0.3331, 0.5002, 0.0537], ["Ga", 0.4996, 0.8341, 0.054], ["Ga", 0.5001, 0.3334, 0.0545], ["Ga", 0.6662, 0.6671, 0.0547], ["Ga", 0.8332, 0.0006, 0.0536], ["Ga", 0.6661, 0.1661, 0.0539], ["Ga", 0.8333, 0.4994, 0.0537], ["Ga", 0.0007, 0.8338, 0.0547], ["Ga", 0.0, 0.3333, 0.0542], ["N", 0.0, 0.5, 0.0675], ["N", 0.1667, 0.8333, 0.0675], ["N", 0.0, 0.0, 0.0675], ["N", 0.1667, 0.3333, 0.0675], ["N", 0.3333, 0.6667, 0.0675], ["N", 0.3333, 0.1667, 0.0675], ["N", 0.5, 0.5, 0.0675], ["N", 0.6667, 0.8333, 0.0675], ["N", 0.5, 0.0, 0.0675], ["N", 0.6667, 0.3333, 0.0675], ["N", 0.8333, 0.6667, 0.0675], ["N", 0.8333, 0.1667, 0.0675], ["Ga", 0.0, 0.5, 0.1084], ["Ga", 0.1667, 0.8333, 0.1084], ["Ga", 0.0, 0.0, 0.1084], ["Ga", 0.1667, 0.3333, 0.1084], ["Ga", 0.3333, 0.6667, 0.1084], ["Ga", 0.3333, 0.1667, 0.1084], ["Ga", 0.5, 0.5, 0.1084], ["Ga", 0.6667, 0.8333, 0.1084], ["Ga", 0.5, 0.0, 0.1084], ["Ga", 0.6667, 0.3333, 0.1084], ["Ga", 0.8333, 0.6667, 0.1084], ["Ga", 0.8333, 0.1667, 0.1084], ["N", 0.1667, 0.6667, 0.1217], ["N", 0.3333, 1.0, 0.1217], ["N", 0.1667, 0.1667, 0.1217], ["N", 0.3333, 0.5, 0.1217], ["N", 0.5, 0.8333, 0.1217], ["N", 0.5, 0.3333, 0.1217], ["N", 0.6667, 0.6667, 0.1217], ["N", 0.8333, 1.0, 0.1217], ["N", 0.6667, 0.1667, 0.1217], ["N", 0.8333, 0.5, 0.1217], ["N", 0.0, 0.8333, 0.1217], ["N", 1.0, 0.3333, 0.1217], ["Ga", 0.1667, 0.6667, 0.1626], ["Ga", 0.3333, 1.0, 0.1626], ["Ga", 0.1667, 0.1667, 0.1626], ["Ga", 0.3333, 0.5, 0.1626], ["Ga", 0.5, 0.8333, 0.1626], ["Ga", 0.5, 0.3333, 0.1626], ["Ga", 0.6667, 0.6667, 0.1626], ["Ga", 0.8333, 1.0, 0.1626], ["Ga", 0.6667, 0.1667, 0.1626], ["Ga", 0.8333, 0.5, 0.1626], ["Ga", 0.0, 0.8333, 0.1626], ["Ga", 1.0, 0.3333, 0.1626], ["N", 0.0, 0.5, 0.1759], ["N", 0.1667, 0.8333, 0.1759], ["N", 0.0, 0.0, 0.1759], ["N", 0.1667, 0.3333, 0.1759], ["N", 0.3333, 0.6667, 0.1759], ["N", 0.3333, 0.1667, 0.1759], ["N", 0.5, 0.5, 0.1759], ["N", 0.6667, 0.8333, 0.1759], ["N", 0.5, 0.0, 0.1759], ["N", 0.6667, 0.3333, 0.1759], ["N", 0.8333, 0.6667, 0.1759], ["N", 0.8333, 0.1667, 0.1759], ["Ga", 0.0, 0.5, 0.2167], ["Ga", 0.1667, 0.8333, 0.2167], ["Ga", 0.0, 0.0, 0.2167], ["Ga", 0.1667, 0.3333, 0.2167], ["Ga", 0.3333, 0.6667, 0.2167], ["Ga", 0.3333, 0.1667, 0.2167], ["Ga", 0.5, 0.5, 0.2167], ["Ga", 0.6667, 0.8333, 0.2167], ["Ga", 0.5, 0.0, 0.2167], ["Ga", 0.6667, 0.3333, 0.2167], ["Ga", 0.8333, 0.6667, 0.2167], ["Ga", 0.8333, 0.1667, 0.2167], ["N", 0.1667, 0.6667, 0.2301], ["N", 0.3333, 1.0, 0.2301], ["N", 0.1667, 0.1667, 0.2301], ["N", 0.3333, 0.5, 0.2301], ["N", 0.5, 0.8333, 0.2301], ["N", 0.5, 0.3333, 0.2301], ["N", 0.6667, 0.6667, 0.2301], ["N", 0.8333, 1.0, 0.2301], ["N", 0.6667, 0.1667, 0.2301], ["N", 0.8333, 0.5, 0.2301], ["N", 0.0, 0.8333, 0.2301], ["N", 1.0, 0.3333, 0.2301], ["H", 0.3333, 1.0, 0.2514], ["H", 0.1667, 0.1667, 0.2514], ["H", 0.3333, 0.5, 0.2514], ["H", 0.5, 0.8333, 0.2514], ["H", 0.6667, 0.6667, 0.2514], ["H", 0.6667, 0.1667, 0.2514], ["H", 0.8333, 0.5, 0.2514], ["H", 0.0, 0.8333, 0.2514], ["H", 1.0, 0.3333, 0.2514], ["Si", 0.855, 0.9827, 0.6864], ["O", 0.7086, 0.1219, 0.774], ["N", 0.4765, 0.4459, 0.7269], ["Si", 0.463, 0.5616, 0.8347], ["O", 0.833, 0.713, 0.9635], ["O", 0.4651, 0.1438, 0.7078], ["N", 0.357, 0.1721, 0.6259], ["Al", 0.1872, 0.4783, 0.6528], ["O", 0.8607, 0.8465, 0.6727], ["N", 0.5847, 0.5879, 0.7737], ["Al", 0.658, 0.5469, 0.7436], ["O", 0.8425, 0.1344, 0.6256], ["O", 0.0355, 0.5017, 0.9609], ["O", 0.7463, 0.7002, 0.7217], ["Al", 0.8289, 0.8526, 0.7449], ["Al", 0.106, 0.2664, 0.7622], ["Al", 0.5187, 0.287, 0.8342], ["N", 0.9021, 0.9463, 0.8766], ["Al", 0.8916, 0.721, 0.8297], ["Si", 0.9929, 0.5529, 0.6844], ["Al", 0.2776, 0.7094, 0.7747], ["O", 0.2515, 0.0262, 0.782], ["N", 0.1355, 0.301, 0.9615], ["O", 0.9826, 0.1251, 0.6733], ["Al", 0.4934, 0.8291, 0.946], ["Al", 0.6697, 0.1519, 0.8406], ["O", 0.476, 0.4938, 0.6241], ["Al", 0.4341, 0.486, 0.6933], ["Al", 0.526, 0.1669, 0.6361], ["Al", 0.9984, 0.609, 0.8832], ["O", 0.828, 0.554, 0.7469], ["Si", 0.6434, 0.7271, 0.7948], ["O", 0.581, 0.0128, 0.7283], ["O", 0.8576, 0.4749, 0.9018], ["O", 0.0893, 0.2294, 0.8634], ["O", 0.6211, 0.7758, 0.6245], ["N", 0.0114, 0.4852, 0.8582], ["O", 0.6776, 0.6721, 0.9119], ["Al", 0.0782, 0.9973, 0.7096], ["Al", 0.2011, 0.8624, 0.6883], ["O", 0.7511, 0.6282, 0.6287], ["O", 0.4598, 0.7623, 0.9131], ["Al", 0.1883, 0.5108, 0.7203], ["O", 0.0227, 0.4473, 0.666], ["N", 0.6694, 0.332, 0.625], ["O", 0.3179, 0.6904, 0.8587], ["O", 0.935, 0.3809, 0.7693], ["Al", 0.1565, 0.3089, 0.8953], ["N", 0.5407, 0.0018, 0.9584], ["O", 0.546, 0.1686, 0.815], ["Al", 0.0023, 0.7023, 0.7415], ["O", 0.156, 0.1596, 0.9123], ["N", 0.1767, 0.3283, 0.6307], ["Al", 0.1808, 0.5484, 0.8381], ["O", 0.1213, 0.7867, 0.9617], ["O", 0.7771, 0.767, 0.8144], ["Al", 0.6689, 0.6698, 0.9483], ["O", 0.0724, 0.8302, 0.7148], ["O", 0.0638, 0.8642, 0.8209], ["O", 0.5483, 0.0247, 0.6205], ["N", 0.9616, 0.582, 0.6179], ["O", 0.7076, 0.9695, 0.6758], ["O", 0.2281, 0.1353, 0.7282], ["Al", 0.5072, 0.0114, 0.6953], ["O", 0.3334, 0.9176, 0.8233], ["N", 0.5055, 0.7051, 0.8152], ["N", 0.0376, 0.5553, 0.7186], ["O", 0.8995, 0.6892, 0.8678], ["O", 0.7037, 0.2289, 0.9109], ["Al", 0.4076, 0.4933, 0.7584], ["O", 0.0434, 0.0309, 0.6236], ["Al", 0.338, 0.1814, 0.6969], ["Al", 0.1616, 0.6639, 0.9458], ["Al", 0.3152, 0.6532, 0.8944], ["O", 0.4379, 0.8867, 0.7768], ["O", 0.5892, 0.9721, 0.8399], ["Al", 0.5048, 0.3406, 0.9458], ["O", 0.8661, 0.567, 0.8158], ["O", 0.2261, 0.6367, 0.8071], ["O", 0.0128, 0.324, 0.911], ["Al", 0.1327, 0.6971, 0.6333], ["Al", 0.9141, 0.0989, 0.8638], ["N", 0.1985, 0.0246, 0.6778], ["Al", 0.8515, 0.4312, 0.8348], ["Al", 0.6682, 0.1731, 0.9454], ["N", 0.5273, 0.3793, 0.9092], ["O", 0.3413, 0.2096, 0.9612], ["O", 0.3096, 0.5984, 0.7503], ["O", 0.5355, 0.595, 0.8647], ["Al", 0.503, 0.523, 0.8974], ["O", 0.8397, 0.5525, 0.6766], ["O", 0.353, 0.8603, 0.6918], ["O", 0.0536, 0.0016, 0.9636], ["O", 0.8349, 0.2181, 0.9616], ["Al", 0.5861, 0.1793, 0.7359], ["Al", 0.1874, 0.0121, 0.6388], ["Al", 0.6815, 0.0485, 0.646], ["O", 0.2842, 0.4531, 0.834], ["O", 0.7395, 0.3037, 0.7229], ["Al", 0.668, 0.3573, 0.8946], ["Al", 0.4336, 0.8224, 0.8317], ["Al", 0.6079, 0.9552, 0.7607], ["O", 0.2874, 0.5184, 0.6867], ["O", 0.1396, 0.7466, 0.7665], ["Al", 0.2958, 0.3097, 0.8168], ["N", 0.6742, 0.325, 0.8564], ["O", 0.3234, 0.7046, 0.9623], ["Al", 0.7761, 0.6808, 0.6862], ["Al", 0.0049, 0.3345, 0.9478], ["O", 0.4849, 0.4263, 0.8241], ["O", 0.5955, 0.6068, 0.6715], ["O", 0.6274, 0.2994, 0.9618], ["O", 0.3111, 0.4806, 0.8992], ["Al", 0.0775, 0.9986, 0.8909], ["Al", 0.421, 0.0356, 0.7927], ["Si", 0.6129, 0.6372, 0.637], ["O", 0.4811, 0.1776, 0.7634], ["O", 0.6978, 0.86, 0.7685], ["N", 0.2012, 0.8727, 0.6231], ["O", 0.9857, 0.8392, 0.9144], ["Al", 0.1723, 0.1714, 0.9487], ["O", 0.1958, 0.9693, 0.8739], ["O", 0.9578, 0.8272, 0.7625], ["O", 0.5913, 0.1174, 0.666], ["O", 0.8133, 0.1768, 0.8667], ["O", 0.1032, 0.7033, 0.6698], ["O", 0.3183, 0.1745, 0.8326], ["N", 0.913, 0.9909, 0.72], ["O", 0.1217, 0.3417, 0.731], ["Al", 0.3208, 0.1794, 0.7603], ["O", 0.972, 0.1827, 0.7862], ["Al", 0.8005, 0.4974, 0.6378], ["Al", 0.0986, 0.8645, 0.785], ["Al", 0.0089, 0.159, 0.6386], ["Si", 0.8581, 0.2367, 0.7863], ["Al", 0.9996, 0.8343, 0.9496], ["Al", 0.8326, 0.774, 0.8905], ["Al", 0.8818, 0.3272, 0.8889], ["Al", 0.3442, 0.3231, 0.6382], ["O", 0.244, 0.6191, 0.6274], ["O", 0.6197, 0.787, 0.9622], ["O", 0.8249, 0.2719, 0.8177], ["N", 0.2784, 0.3107, 0.7778], ["O", 0.1567, 0.6543, 0.9086], ["O", 0.5432, 0.5044, 0.9626], ["Al", 0.8792, 0.4273, 0.7398], ["O", 0.3762, 0.3275, 0.6744], ["Al", 0.2285, 0.9805, 0.839]]}, "definitions": "The barrier for holes is the channel's valence edge less the insulator's, and that for electrons is the insulator's conduction edge less the channel's. By our own rule, the glass's valence edge passes over one filled level for every 20 anions, which in oxides usually puts it 0.2 to 0.7 eV under the highest, and with nitrogen can put it further. Its conduction edge passes over up to as many empty levels that are spread over fewer than ten atoms.", "run_times": ["r²SCAN and HSE06 on the channel's crystal (4 atoms): 11 s on 16 vCPUs (Intel Xeon).", "melt, quench and vibrations of the glass with PET-MAD, 6 runs (125 atoms): 1,931 to 3,127 s each on 4 vCPUs (AMD EPYC).", "r²SCAN relaxation of the glass in the DFT code, 6 runs (125 atoms): 85 to 412 s each on 16 vCPUs (AMD EPYC, Intel Xeon).", "levels of the glass in the DFT code, once with HSE06 and twice with dielectric-dependent PBE0, 6 runs (125 atoms): 119 to 422 s each on 16 vCPUs (AMD EPYC, Intel Xeon).", "melt and quench of the insulator on the channel with PET-MAD, 10 runs (316 atoms): 1,594 to 2,667 s each on 16 vCPUs (AMD EPYC).", "r²SCAN relaxation of the stack in the DFT code, 10 runs (406 atoms): 342 to 750 s each on 16 vCPUs (AMD EPYC, Intel Xeon)."]}